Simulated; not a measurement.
{"formula": "CrPt12Cu3", "space_group": "P4/mmm", "property": "magnetic moments under pressure", "method": {"name": "r²SCAN, from cells of slightly less and more volume with the shape and atoms relaxed, at 0 K", "program": "dft", "known_error": "In our tests of r²SCAN on three strongly magnetic metals, the net moment's fall with pressure was within 12% of the measured one in two of them, but three times too small in YFe₂, and in 29 crystals whose d ln m/d ln V was 1 or more, another meta-GGA found no magnetic order in half, and typically differed by a factor of two in the rest."}, "notes": ["The values leave out spin–orbit coupling.", "The remaining notes are on the crystal's structure and ground state.", "r²SCAN puts the magnetic metals Cr, Fe and Co too low in energy beside many of their compounds, so one that has been made can seem unstable, most of all where that element is among its competing phases.", "r²SCAN can give a metal moments that are too large, or that the real one lacks, and can choose the wrong order."], "values": {"log_moment_slope_with_log_volume": 0.89, "hydrostatic_bulk_modulus_GPa": 243}, "structure": {"cell": {"a": 3.878, "c": 15.453}, "sites": [["Cr", "1a", 0, 0, 0], ["Pt", "1c", 0.5, 0.5, 0], ["Pt", "1d", 0.5, 0.5, 0.5], ["Pt", "2h", 0.5, 0.5, 0.251], ["Pt", "4i", 0, 0.5, 0.1258], ["Pt", "4i", 0, 0.5, 0.3756], ["Cu", "1b", 0, 0, 0.5], ["Cu", "2g", 0, 0, 0.2519]], "relaxed_in": "r²SCAN", "starting_structure": "a calculated one from the Alexandria database"}, "ground_state": {"method": "r²SCAN", "program": "dft", "energy_above_hull_meV_per_atom": 3, "magnetic_order": "antiferromagnetic"}, "notes_on_the_results": {"notes": ["With 2% less and more volume (steps of 0.02 in ln V), and the shape and atoms relaxed, in the same magnetic order, the pressure changes by +5.11 and −4.59 GPa, which is a bulk modulus of 243 GPa. Each 1% of volume changes a by 0.33% and c by 0.34%.", "The integral of the spin density's size, which is 0.24 μB per atom, changes by −1.81% when squeezed and by +1.74% when stretched, so d ln m/d ln V is 0.89."]}, "run_times": {"this_property": ["r²SCAN relaxation in a fixed cell, 7 runs (32 atoms, 243 k-points, spin-polarised): from 69 s (1 step) to 3.5 min (3 steps) on 16 vCPUs (Intel Xeon), summing to 14 min."]}}